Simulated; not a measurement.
{"formula": "BiCuZrS4", "space_group": "Imma", "property": "band gap", "method": {"name": "HSE06, without phonons or spin–orbit coupling, but for the values that name the coupling", "program": "dft", "known_error": "In our tests on nine compounds of Cu with an early transition metal, HSE06 was usually too wide, by 0.3 eV on average, and in two such oxides of Ag it was within 0.25."}, "notes": ["The change that spin–orbit coupling makes to the gap is from HSE06 made self-consistent with it.", "Coordinates of k are in the reciprocal axes of the conventional cell."], "structure": {"cell": {"a": 7.525, "b": 7.606, "c": 10.916}, "sites": [["Bi", "4a", 0, 0, 0], ["Cu", "4e", 0, 0.25, 0.6227], ["Zr", "4c", 0.25, 0.25, 0.25], ["S", "8h", 0, 0.0115, 0.2551], ["S", "8i", 0.2327, 0.25, 0.4845]], "relaxed_in": "r²SCAN", "starting_structure": "a calculated one from the Alexandria database"}, "values": {"band_gap_eV": 0.92, "gap_type": "indirect", "valence_top_at": "zone-boundary point k = (0, 0, 1)", "conduction_bottom_at": "Γ", "least_direct_gap_eV": 1.12, "least_direct_gap_at": "zone-boundary point k = (0, 0, 1)", "band_gap_with_spin_orbit_eV": 0.87, "least_direct_gap_with_spin_orbit_eV": 1.06}, "ground_state": {"method": "r²SCAN", "program": "dft", "energy_above_hull_meV_per_atom": 17, "band_gap_eV": 0.43, "band_gap_with_spin_orbit_eV": 0.38, "magnetic_order": "none"}, "notes_on_the_results": {"notes": ["The coupling changes the ground state's gap, and its direct gaps on average, by so little that the bands are taken not to be inverted by it."]}, "run_times": {"this_property": ["HSE06 single point with band energies, 2 runs (14 atoms, bands at 4 k-points): 18 s (16 k-points) and 42 s (48 k-points) on 16 vCPUs (AMD EPYC).", "HSE06 single point, 2 runs (14 atoms): 31 s (16 k-points) and 72 s (48 k-points) on 16 vCPUs (AMD EPYC).", "HSE06+SOC single point (14 atoms, 48 k-points): 3.4 min on 16 vCPUs (AMD EPYC).", "Together these used 98 vCPU-minutes."]}}